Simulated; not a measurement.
{"formula": "EuAl2Se4", "space_group": "Cccm", "property": "infrared spectrum", "method": {"name": "r²SCAN+rVV10, from the harmonic vibrations at Γ and the Born charges, with those charges from Berry phases, and with the electronic permittivity in HSE06", "program": "dft", "known_error": "In our tests of r²SCAN on 200 measured infrared and Raman lines of 41 crystals, half of the frequencies were within 1.6% and nine in ten within 7%, soft ones worst, but no intensity was compared with a measurement; none of those tests was on a magnet."}, "notes": ["By symmetry, the optical modes are 5Ag + 6B1g + 5B2g + 5B3g, seen in Raman spectra alone; 3B1u + 6B2u + 6B3u, seen in infrared spectra alone; and 3Au, seen in neither.", "Only a few kinds of bond are examined in naming a mode's motion, so it may also stretch others.", "The lines are at their harmonic, transverse frequencies. Stability away from Γ wasn't calculated. Intensities are areas, averaged over directions and for a mole of the formula as it's written. A relative one has the largest as 100, and is null where symmetry forbids the line. Brackets give the direction of the field that is absorbed. Only the main shares of the kinetic energy are given.", "The remaining notes are on the crystal's structure and ground state.", "r²SCAN can make the volume of a compound of divalent Eu 5% too small.", "r²SCAN puts europium's filled 4f states too high, so the real gap may be much wider than r²SCAN's.", "r²SCAN+rVV10 can choose the wrong magnetic order, or give one to a crystal that really has none."], "caution": "Some of these results are doubtful; see the notes after them.", "structure": {"cell": {"a": 6.209, "b": 10.79, "c": 10.825}, "sites": [["Eu", "4a", 0, 0, 0.25], ["Al", "8l", 0.0012, 0.2595, 0], ["Se", "8k", 0.25, 0.25, 0.1692], ["Se", "8l", 0.236, 0.9187, 0]], "relaxed_in": "r²SCAN+rVV10", "starting_structure": "a calculated one from the Materials Project"}, "values": {"infrared_active_lines": 15, "strongest_line_cm-1": 325, "its_intensity_km_per_mol": 660, "total_intensity_km_per_mol": 2027, "highest_polar_longitudinal_frequency_cm-1": 413, "lines": [{"frequency_cm-1": 43, "symmetry": "B3g", "relative_intensity": null, "raman_active": true, "kinetic_energy": "Eu 84%, Se 16%"}, {"frequency_cm-1": 52, "symmetry": "B3u (∥ a)", "relative_intensity": 0, "raman_active": false, "kinetic_energy": "Se 85%"}, {"frequency_cm-1": 55, "symmetry": "B2g", "relative_intensity": null, "raman_active": true, "kinetic_energy": "Eu 67%, Se 32%"}, {"frequency_cm-1": 65, "symmetry": "B2u (∥ b)", "relative_intensity": 0, "raman_active": false, "kinetic_energy": "Se 84%, Al 16%"}, {"frequency_cm-1": 66, "symmetry": "B3u (∥ a)", "relative_intensity": 4, "raman_active": false, "kinetic_energy": "Eu 66%, Se 28%"}, {"frequency_cm-1": 82, "symmetry": "B3g", "relative_intensity": null, "raman_active": true, "kinetic_energy": "Se 87%"}, {"frequency_cm-1": 85, "symmetry": "Au", "relative_intensity": null, "raman_active": false, "kinetic_energy": "Se 80%, Al 20%"}, {"frequency_cm-1": 86, "symmetry": "B2u (∥ b)", "relative_intensity": 8, "raman_active": false, "kinetic_energy": "Eu 65%, Se 29%"}, {"frequency_cm-1": 90, "symmetry": "B2g", "relative_intensity": null, "raman_active": true, "kinetic_energy": "Se 80%, Eu 18%"}, {"frequency_cm-1": 91, "symmetry": "B1u (∥ c)", "relative_intensity": 6, "raman_active": false, "kinetic_energy": "Eu 60%, Se 33%"}, {"frequency_cm-1": 95, "symmetry": "B1g", "relative_intensity": null, "raman_active": true, "kinetic_energy": "Eu 92%"}, {"frequency_cm-1": 106, "symmetry": "B3g", "relative_intensity": null, "raman_active": true, "kinetic_energy": "Se 89%"}, {"frequency_cm-1": 111, "symmetry": "B2g", "relative_intensity": null, "raman_active": true, "kinetic_energy": "Se 86%"}, {"frequency_cm-1": 119, "symmetry": "B3g", "relative_intensity": null, "raman_active": true, "kinetic_energy": "Se 90%"}, {"frequency_cm-1": 123, "symmetry": "B1g", "relative_intensity": null, "raman_active": true, "kinetic_energy": "Se 72%, Al 21%"}, {"frequency_cm-1": 124, "symmetry": "Ag", "relative_intensity": null, "raman_active": true, "kinetic_energy": "Se 79%, Al 21%"}, {"frequency_cm-1": 125, "symmetry": "Au", "relative_intensity": null, "raman_active": false, "kinetic_energy": "Se 99%"}, {"frequency_cm-1": 131, "symmetry": "B3u (∥ a)", "relative_intensity": 1, "raman_active": false, "kinetic_energy": "Se 91%"}, {"frequency_cm-1": 132, "symmetry": "B2u (∥ b)", "relative_intensity": 6, "raman_active": false, "kinetic_energy": "Se 91%"}, {"frequency_cm-1": 134, "symmetry": "B2g", "relative_intensity": null, "raman_active": true, "kinetic_energy": "Se 80%"}, {"frequency_cm-1": 136, "symmetry": "B1u (∥ c)", "relative_intensity": 8, "raman_active": false, "kinetic_energy": "Se 86%"}, {"frequency_cm-1": 175, "symmetry": "B1g", "relative_intensity": null, "raman_active": true, "kinetic_energy": "Se 90%"}, {"frequency_cm-1": 178, "symmetry": "Ag", "relative_intensity": null, "raman_active": true, "kinetic_energy": "Se 88%"}, {"frequency_cm-1": 180, "symmetry": "B3u (∥ a)", "relative_intensity": 0, "raman_active": false, "kinetic_energy": "Se 100%"}, {"frequency_cm-1": 187, "symmetry": "B2u (∥ b)", "relative_intensity": 1, "raman_active": false, "kinetic_energy": "Se 99%"}, {"frequency_cm-1": 216, "symmetry": "Ag", "relative_intensity": null, "raman_active": true, "kinetic_energy": "Se 99%"}, {"frequency_cm-1": 217, "symmetry": "B1g", "relative_intensity": null, "raman_active": true, "kinetic_energy": "Se 99%"}, {"frequency_cm-1": 297, "symmetry": "Ag", "relative_intensity": null, "raman_active": true, "kinetic_energy": "Al 78%, Se 22%", "motion": "stretches Al–Se"}, {"frequency_cm-1": 297, "symmetry": "B1g", "relative_intensity": null, "raman_active": true, "kinetic_energy": "Al 77%, Se 23%", "motion": "stretches Al–Se"}, {"frequency_cm-1": 299, "symmetry": "B3g", "relative_intensity": null, "raman_active": true, "kinetic_energy": "Al 82%, Se 18%", "motion": "stretches Al–Se"}, {"frequency_cm-1": 301, "symmetry": "B2g", "relative_intensity": null, "raman_active": true, "kinetic_energy": "Al 79%, Se 21%", "motion": "stretches Al–Se"}, {"frequency_cm-1": 325, "symmetry": "B2u (∥ b)", "relative_intensity": 19, "raman_active": false, "kinetic_energy": "Al 82%, Se 18%", "motion": "stretches Al–Se"}, {"frequency_cm-1": 325, "symmetry": "B3u (∥ a)", "relative_intensity": 100, "raman_active": false, "kinetic_energy": "Al 83%, Se 17%", "motion": "stretches Al–Se"}, {"frequency_cm-1": 364, "symmetry": "B1u (∥ c)", "relative_intensity": 61, "raman_active": false, "kinetic_energy": "Al 79%, Se 21%", "motion": "stretches Al–Se"}, {"frequency_cm-1": 373, "symmetry": "B2u (∥ b)", "relative_intensity": 45, "raman_active": false, "kinetic_energy": "Al 81%, Se 19%", "motion": "stretches Al–Se"}, {"frequency_cm-1": 373, "symmetry": "B3u (∥ a)", "relative_intensity": 49, "raman_active": false, "kinetic_energy": "Al 82%, Se 18%", "motion": "stretches Al–Se"}, {"frequency_cm-1": 395, "symmetry": "Au", "relative_intensity": null, "raman_active": false, "kinetic_energy": "Al 79%, Se 21%", "motion": "stretches Al–Se"}, {"frequency_cm-1": 427, "symmetry": "Ag", "relative_intensity": null, "raman_active": true, "kinetic_energy": "Al 88%", "motion": "stretches Al–Se"}, {"frequency_cm-1": 436, "symmetry": "B1g", "relative_intensity": null, "raman_active": true, "kinetic_energy": "Al 90%", "motion": "stretches Al–Se"}]}, "ground_state": {"method": "r²SCAN+rVV10", "program": "dft", "energy_above_hull_meV_per_atom": 0, "magnetic_order": "ferromagnetic", "kind_of_order_is_decided_in_this_method": false}, "notes_on_the_results": {"notes": ["Those differ slightly, which adds to the error of any difference between the runs, and can by itself fail a check.", "The field's k-mesh was a little too coarse. So HSE06's response is corrected by half of the change that PBEsol+U shows from that mesh to a converged one, since HSE06's electronic permittivity changed by about that share in our tests. Uncorrected, the mean electronic permittivity is 5.27. In our tests HSE06's electronic permittivity was 5% below the measured one in MnO, but 20 and 51% above it in two compounds of Eu.", "The Born charges, as means over directions and each element's atoms, are 2.51 for Eu, 2.45 for Al and −1.85 for Se. A line's dipole needn't follow from the mean Born charges, since their principal values run from 1.93 to 2.81 for Eu, from 2.03 to 3.27 for Al and from −2.26 to −1.35 for Se.", "The remaining notes are on the crystal's structure and ground state.", "The magnetic order is undecided, since the lowest states are too close to rank with confidence.", "The gap depends on the order: in r²SCAN+rVV10 and on the same k-points, another state, with opposed spins and no net moment, has a gap that is 0.14 eV wider."]}, "run_times": {"this_property": ["r²SCAN+rVV10 finite-difference Γ-point phonons with their ground state (14 atoms, 75 k-points, spin-polarised): 4.7 min on 16 vCPUs (Intel Xeon).", "r²SCAN+rVV10 single point with Berry-phase polarisation, 14 runs (14 atoms, 144 k-points, spin-polarised): 14 to 85 s each on 16 vCPUs, summing to 9.4 min.", "HSE06 single point (14 atoms, 24 k-points, spin-polarised): 26 s on 16 vCPUs (AMD EPYC).", "HSE06 DFPT permittivity and Born charges with their ground state (14 atoms, 24 k-points, spin-polarised): 58 min on 32 vCPUs (Intel Xeon).", "PBEsol+U single point, 2 runs (14 atoms, spin-polarised): 16 s (32 k-points) and 36 s (108 k-points) on 4 vCPUs.", "PBEsol+U single point with band energies, 2 runs (14 atoms, 108 k-points, spin-polarised): 9 s (bands at 22 k-points) and 43 s (bands at 57 k-points) on 16 vCPUs.", "PBEsol+U single point with band energies (14 atoms, 108 k-points, bands at 7 k-points, spin-polarised): 31 s on 4 vCPUs (Intel Xeon).", "PBEsol+U DFPT permittivity and Born charges with their ground state (14 atoms, 24 k-points, spin-polarised): 1.7 min on 16 vCPUs (AMD EPYC).", "PBEsol+U DFPT permittivity and Born charges with their ground state (14 atoms, 48 k-points, further k-points of its own for the field's response, spin-polarised): 41 s on 16 vCPUs (AMD EPYC).", "Together these used 36 vCPU-hours."]}}